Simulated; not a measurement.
{"formula": "Sr2Pt4InBi3", "space_group": "P-4m2", "property": "Bader charges", "method": {"name": "r²SCAN+rVV10, with Bader's analysis of the density", "program": "our DFT code", "known_error": "In our tests on over 100 crystals, our DFT code's and VASP's mean charges of an element differed by 0.01 e in the median, and by about 0.3 e at most, in perchlorates, where our DFT code's match a calculation with all the electrons."}, "notes": ["Sites are numbered by element in the order of the structure's list, and are given only where an element's atoms differ by 0.05 e or more.", "A Bader charge is not an oxidation state: in a salt it's usually smaller, and in an alloy it also counts how the atoms share the space.", "Our own script averages the atoms' charges, and gives any maximum of the density on a bond between two like atoms of a non-metal or metalloid to those atoms.", "Electrons between the atoms, as in an electride, count as an atom's unless the density has a maximum there.", "The values leave out spin–orbit coupling."], "structure": {"cell": {"a": 4.773, "c": 10.805}, "sites": [["Sr", "2g", 0, 0.5, 0.2389], ["Pt", "1a", 0, 0, 0], ["Pt", "1b", 0.5, 0.5, 0], ["Pt", "2g", 0, 0.5, 0.6238], ["In", "1c", 0.5, 0.5, 0.5], ["Bi", "1d", 0, 0, 0.5], ["Bi", "2g", 0, 0.5, 0.8735]], "relaxed_in": "r²SCAN+rVV10", "starting_structure": "a calculated one from the Alexandria database"}, "values": {"mean_charges_e": {"Sr": 1.45, "Pt": -1.1, "In": 0.51, "Bi": 0.32}, "charges_of_unlike_sites_e": {"Pt1": -0.92, "Pt2": -0.93, "Pt3": -1.27}, "mean_basin_volumes_Å3": {"Sr": 20.0, "Pt": 27.3, "In": 21.2, "Bi": 25.2}}, "ground_state": {"method": "r²SCAN+rVV10", "program": "our DFT code", "energy_above_hull_meV_per_atom": 68, "magnetic_order": "none"}, "run_times": {"this_property": ["Our DFT code, r²SCAN+rVV10 single point with Bader charges (10 atoms, 384 k-points): 50 s on 4 vCPUs (AMD EPYC)."]}}